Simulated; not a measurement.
{"material": "Ni(001) on ZrO₂(210) (polar orthorhombic hafnia structure)", "family": "metal films on oxides and halides", "design": {"metal": "Ni(001)", "substrate": "o-ZrO2(210)"}, "interface": "Ni(001) on ZrO₂(210) (polar orthorhombic hafnia structure)", "metal_structure": "fcc", "model": "A clean film on a clean face, at 0 K. It is strained to a common cell with at least six of its atoms to a layer, and never to a smaller one or a multiple of that, even where the two lattices match, so it usually meets the face at many different sites. The work of adhesion is the work to part them, or twice the metal's surface energy if that is less. The contact angle follows from it by the Young–Dupré equation.", "method": "r²SCAN+rVV10 with PAW at 450 eV, in the DFT code. The learned potential PET-MAD searched for the face's reconstruction and the film's placing, and DFT relaxed the lowest that it found, with the ceramic's lower half held and the film's outer layers rigid. There is no dipole correction. Each material's crystal and surface energy, and an insulator's band edges, were calculated once beforehand, and aren't among this design's timed runs.", "check_against_measurements": {"summary": "The work of adhesion was compared with published wetting, mostly read at second hand (Harding 1970, Ogino 1973, Li 1992, Gladkikh 2015, and others). Nearly all is of liquid drops, whose works were divided by 0.78, the median ratio of the liquids' measured tensions to the calculated surface energies. On 46 pairs, changes were 0.73 J/m² off, against 0.84 for predicting none, but changes of substrate alone were no better than predicting none, and Fe, Co and Ni on silica came out about 1 J/m² too low. So the least change is supported only for a change of metal. A single contact angle, fitted to all pairs, does better, at 0.60. Pairs that reacted in the laboratory were left out, though some are allowed here, such as Ti on MgO. The angle was not scored, and the height and the barrier are unchecked. Three pairs that were found later, on Y₂O₃ and BaTiO₃, were missed by 0.4 to 0.6 J/m², and leave those figures nearly as they are. Only 16 of the listed crystals were compared, so the rest are unchecked, as are films of Sb, Bi and compounds.", "properties": {"work of adhesion": {"bar": "missed, with an error in a change of 0.73 J/m² where at most 0.45 was allowed, and 73% of signs right where 80% were needed", "least_change_taken_as_resolved": "0.8 J/m²"}}, "failed": {"a work of adhesion's change between two substrates": "an error in a change of 0.68 J/m², against a bar of 0.45 and 0.60 for predicting no change"}}, "warnings": ["The pair was screened for reactions by a potential with no spin, which can miss this metal's."], "caution": "Some of these results are doubtful; see the notes after them.", "work_of_adhesion_J_per_m2": 1.73, "work_to_part_J_per_m2": 1.73, "work_to_part_before_sides_relax_J_per_m2": 2.33, "work_to_part_by_PET_MAD_J_per_m2": 1.41, "given_back_as_sides_relax_J_per_m2": {"film": 0.22, "ceramic": 0.39}, "contact_angle_degrees": 114, "metal_surface_energy_J_per_m2": 2.91, "ceramic_surface_energy_mean_of_both_faces_J_per_m2": 1.75, "first_layer_above_highest_ceramic_atom_angstrom": 1.48, "first_layer_to_nearest_ceramic_atom": {"Ni–O": {"least_angstrom": 1.97, "mean_angstrom": 2.38, "film_atoms": 10, "film_atoms_near_the_least": 6, "near_means_within_angstrom": 0.35}, "Ni–Zr": {"least_angstrom": 2.42, "mean_angstrom": 2.96, "film_atoms": 10, "film_atoms_near_the_least": 2, "near_means_within_angstrom": 0.35}}, "in_the_top_angstrom_of_a_cell_of_the_bare_face": "4 O and 2 Zr", "area_angstrom2": 58.0, "film_principal_strains": [0.0372, -0.0688], "angle_as_laid_between_film_shortest_in_plane_bond_and_face_shortest_repeat_degrees": 0.0, "k_mesh": [5, 2, 1], "electron_barrier_with_HSE06_edges_eV": 1.81, "ceramic_HSE06_gap_on_its_mesh_eV": 5.52, "barrier_range_over_the_middle_atoms_eV": 0.54, "barrier_definition": "The bulk's HSE06 conduction edge, lined up on the electrostatic potential at the slab's middle atoms, less the slab's r²SCAN+rVV10 Fermi level. The range is the span of those atoms' line-ups. That span is between single sites of a thin, relaxed slab, and isn't the mean's error. In 173 test designs the innermost atoms alone moved the mean by at most about 0.25 eV.", "bulk_HSE06_and_r2SCAN_edges_seconds_on_16_CPUs": 137, "crystals": ["ZrO₂ is indexed in Pca21, with a = 5.271 Å, b = 5.061 Å, c = 5.084 Å, as DFT relaxed it. It started from the Materials Project's entry mp-556605, which PET-MAD relaxed first."], "structure_relaxed_by_PET_MAD": {"cell_angstrom": [[0.0, 5.084, 0.0], [-11.413, 0.0, 0.0], [0.0, 0.0, 26.717]], "elements": ["O", "Zr", "Zr", "O", "O", "O", "O", "O", "O", "Zr", "Zr", "O", "O", "Zr", "Zr", "O", "O", "O", "O", "O", "O", "Zr", "Zr", "O", "O", "Zr", "Zr", "O", "O", "O", "O", "O", "O", "Zr", "Zr", "O", "O", "Zr", "Zr", "O", "O", "O", "O", "O", "O", "Zr", "Zr", "O", "Ni", "Ni", "Ni", "Ni", "Ni", "Ni", "Ni", "Ni", "Ni", "Ni", "Ni", "Ni", "Ni", "Ni", "Ni", "Ni", "Ni", "Ni", "Ni", "Ni", "Ni", "Ni", "Ni", "Ni", "Ni", "Ni", "Ni", "Ni", "Ni", "Ni", "Ni", "Ni", "Ni", "Ni", "Ni", "Ni", "Ni", "Ni", "Ni", "Ni"], "positions_angstrom": [[-1.14, 0.905, 5.537], [-11.19, 2.089, 6.309], [-5.427, 0.148, 6.143], [-6.975, 1.186, 5.5], [-3.834, 1.357, 6.306], [-3.708, 3.948, 6.546], [-9.582, 0.937, 6.485], [-9.53, 3.463, 6.622], [-6.193, 3.498, 6.89], [-7.883, 2.297, 6.917], [-2.206, 0.11, 7.046], [-0.918, 3.475, 7.254], [-5.745, 0.954, 7.963], [-4.341, 2.63, 7.973], [-9.827, 4.919, 8.22], [-0.275, 0.998, 8.043], [-8.247, 1.211, 8.626], [-8.144, 3.771, 8.846], [-2.832, 1.285, 8.72], [-2.765, 3.809, 9.026], [-10.61, 3.28, 9.332], [-1.084, 2.549, 9.271], [-6.64, 0.007, 9.559], [-5.507, 3.253, 9.575], [-10.07, 0.736, 10.3], [-8.905, 2.495, 10.359], [-3.015, 0.044, 10.573], [-4.914, 0.771, 10.602], [-1.327, 1.262, 10.872], [-1.256, 3.824, 11.121], [-7.357, 1.225, 11.122], [-7.261, 3.765, 11.353], [-3.791, 3.527, 11.856], [-5.632, 2.466, 11.669], [-11.114, -0.01, 11.889], [-9.85, 3.38, 11.962], [-3.142, 0.912, 12.591], [-1.886, 2.565, 12.669], [-7.556, 4.951, 13.028], [-9.363, 0.834, 12.967], [-5.912, 1.052, 13.364], [-5.894, 3.573, 13.523], [-0.44, 1.284, 13.312], [-0.377, 3.805, 13.62], [-8.494, 3.673, 14.434], [-10.186, 2.491, 13.873], [-4.257, 4.772, 13.722], [-2.87, 3.274, 14.353], [-8.142, 4.959, 15.885], [-5.937, 6.206, 15.481], [-3.716, 5.048, 16.126], [-1.346, 6.251, 15.71], [-10.642, 5.022, 16.071], [-8.138, 7.489, 15.881], [-5.922, 8.674, 15.622], [-3.679, 7.502, 15.87], [-1.281, 8.863, 15.476], [-10.654, 7.51, 16.243], [-9.348, 6.238, 17.708], [-7.084, 6.235, 17.624], [-4.841, 6.364, 17.682], [-2.535, 6.308, 17.732], [-0.275, 6.226, 17.826], [-9.357, 3.736, 17.716], [-7.074, 3.705, 17.715], [-4.812, 3.734, 17.736], [-2.509, 3.708, 17.651], [-0.281, 3.761, 17.782], [-8.236, 4.998, 19.484], [-5.954, 4.998, 19.484], [-3.671, 4.998, 19.484], [-1.389, 4.998, 19.484], [-10.519, 4.998, 19.484], [-8.236, 7.54, 19.484], [-5.954, 7.54, 19.484], [-3.671, 7.54, 19.484], [-1.389, 7.54, 19.484], [-10.519, 7.54, 19.484], [-9.378, 6.269, 21.217], [-7.095, 6.269, 21.217], [-4.813, 6.269, 21.217], [-2.53, 6.269, 21.217], [-0.248, 6.269, 21.217], [-9.378, 3.727, 21.217], [-7.095, 3.727, 21.217], [-4.813, 3.727, 21.217], [-2.53, 3.727, 21.217], [-0.248, 3.727, 21.217]]}, "structure_relaxed_by_DFT": {"cell_angstrom": [[0.0, 5.084, 0.0], [-11.413, 0.0, 0.0], [0.0, 0.0, 26.717]], "elements": ["O", "Zr", "Zr", "O", "O", "O", "O", "O", "O", "Zr", "Zr", "O", "O", "Zr", "Zr", "O", "O", "O", "O", "O", "O", "Zr", "Zr", "O", "O", "Zr", "Zr", "O", "O", "O", "O", "O", "O", "Zr", "Zr", "O", "O", "Zr", "Zr", "O", "O", "O", "O", "O", "O", "Zr", "Zr", "O", "Ni", "Ni", "Ni", "Ni", "Ni", "Ni", "Ni", "Ni", "Ni", "Ni", "Ni", "Ni", "Ni", "Ni", "Ni", "Ni", "Ni", "Ni", "Ni", "Ni", "Ni", "Ni", "Ni", "Ni", "Ni", "Ni", "Ni", "Ni", "Ni", "Ni", "Ni", "Ni", "Ni", "Ni", "Ni", "Ni", "Ni", "Ni", "Ni", "Ni"], "positions_angstrom": [[-1.14, 0.905, 5.537], [-11.19, 2.089, 6.309], [-5.427, 0.148, 6.143], [-6.975, 1.186, 5.5], [-3.834, 1.357, 6.306], [-3.708, 3.948, 6.546], [-9.582, 0.937, 6.485], [-9.53, 3.463, 6.622], [-6.193, 3.498, 6.89], [-7.883, 2.297, 6.917], [-2.206, 0.11, 7.046], [-0.918, 3.475, 7.254], [-5.745, 0.954, 7.963], [-4.341, 2.63, 7.973], [-9.827, 4.919, 8.22], [-0.275, 0.998, 8.043], [-8.247, 1.211, 8.626], [-8.144, 3.771, 8.846], [-2.832, 1.285, 8.72], [-2.765, 3.809, 9.026], [-10.61, 3.28, 9.332], [-1.084, 2.549, 9.271], [-6.64, 0.007, 9.559], [-5.507, 3.253, 9.575], [-10.078, 0.737, 10.284], [-8.908, 2.492, 10.37], [-3.014, 0.043, 10.584], [-4.911, 0.767, 10.582], [-1.328, 1.272, 10.869], [-1.245, 3.833, 11.104], [-7.36, 1.231, 11.106], [-7.255, 3.774, 11.346], [-3.783, 3.509, 11.827], [-5.633, 2.464, 11.675], [-11.113, -0.003, 11.902], [-9.846, 3.391, 11.951], [-3.13, 0.893, 12.582], [-1.883, 2.568, 12.658], [-7.549, 4.951, 13.028], [-9.358, 0.852, 12.957], [-5.881, 1.039, 13.312], [-5.885, 3.571, 13.514], [-0.447, 1.284, 13.323], [-0.375, 3.808, 13.594], [-8.482, 3.666, 14.379], [-10.182, 2.503, 13.882], [-4.239, 4.757, 13.723], [-2.894, 3.228, 14.316], [-8.127, 4.974, 15.906], [-5.935, 6.209, 15.535], [-3.702, 5.045, 16.151], [-1.319, 6.221, 15.689], [-10.64, 5.022, 16.102], [-8.126, 7.468, 15.902], [-5.924, 8.7, 15.635], [-3.696, 7.499, 15.916], [-1.29, 8.834, 15.487], [-10.644, 7.502, 16.26], [-9.342, 6.234, 17.732], [-7.077, 6.233, 17.697], [-4.824, 6.346, 17.718], [-2.521, 6.304, 17.75], [-0.268, 6.218, 17.849], [-9.358, 3.73, 17.726], [-7.078, 3.695, 17.757], [-4.816, 3.717, 17.768], [-2.511, 3.703, 17.712], [-0.281, 3.752, 17.808], [-8.234, 4.991, 19.53], [-5.951, 4.991, 19.53], [-3.668, 4.991, 19.53], [-1.386, 4.991, 19.53], [-10.516, 4.991, 19.53], [-8.234, 7.533, 19.53], [-5.951, 7.533, 19.53], [-3.668, 7.533, 19.53], [-1.386, 7.533, 19.53], [-10.516, 7.533, 19.53], [-9.375, 6.262, 21.263], [-7.092, 6.262, 21.263], [-4.81, 6.262, 21.263], [-2.527, 6.262, 21.263], [-0.245, 6.262, 21.263], [-9.375, 3.72, 21.263], [-7.092, 3.72, 21.263], [-4.81, 3.72, 21.263], [-2.527, 3.72, 21.263], [-0.245, 3.72, 21.263]]}, "notes_on_the_results": {"warnings": ["The first layer's atoms have moved sideways against one another by 0.6 Å in rms, so that layer has turned or rearranged under the rest of the film, and the results are for that structure. In PET-MAD this placing takes 1.41 J/m² to part, against a median of 1.35 for all 16."]}, "run_times": ["search of a film's placings with PET-MAD (88 atoms): 108 s on 16 vCPUs (AMD EPYC).", "r²SCAN+rVV10 relaxation of a slab, 5 runs (40 to 88 atoms): 44 to 1,075 s each on 16 vCPUs (AMD EPYC, Intel Xeon).", "r²SCAN+rVV10 levels of a slab (88 atoms): 97 s on 16 vCPUs (AMD EPYC)."]}